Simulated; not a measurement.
{"formula": "Y2Bi4S9", "space_group": "P-3c1", "property": "electric field gradients and quadrupole couplings", "method": {"name": "r²SCAN+rVV10", "program": "dft", "known_error": "In our tests on 74 crystals, 83 quadrupole couplings of various elements lay typically 10% from the measured ones, and within 25% four times in five, though small ones can be far off."}, "notes": ["The gradients are for atoms at rest. Vzz is the tensor's principal value of largest size. A coupling is the size of eQVzz/h, for the isotope's tabulated quadrupole moment Q (Stone, IAEA, INDC(NDS)-0833, 2021, and for Bi arXiv:2503.19488). A site's number counts its element's sites in the structure's order. The gradients are calculated with harder PAW data than usual, which can change the gradients at elements other than Bi by about a tenth.", "Spin–orbit coupling is left out, which can move the gradients at and beside Bi. In our tests it moved some heavy elements' by next to nothing, and Bi's in Bi₂Se₃ by over half.", "The remaining notes are on the crystal's structure and ground state.", "Without spin–orbit coupling, the gap in r²SCAN+rVV10 of a compound of Pb, Bi or Po can be far wider than the real one, as it is in PbTe and Bi₂Te₃.", "With spin–orbit coupling a gap in r²SCAN+rVV10 is usually too narrow, so it needn't be nearer the real one than the gap without."], "caution": "Some of these results are doubtful; see the notes after them.", "values": {"sites": {"Y": {"Vzz_1e21_V_per_m2": 1.02, "asymmetry": 0.0}, "Bi1": {"Vzz_1e21_V_per_m2": 2.83, "asymmetry": 0.0, "Vzz_axis": "along c", "isotope": "209Bi", "quadrupole_coupling_size_MHz": 28.9, "highest_NQR_line_MHz": 4.82}, "Bi2": {"Vzz_1e21_V_per_m2": -1.53, "asymmetry": 0.0, "Vzz_axis": "along c", "isotope": "209Bi", "quadrupole_coupling_size_MHz": 15.6, "highest_NQR_line_MHz": 2.61}, "S1": {"Vzz_1e21_V_per_m2": -6.49, "asymmetry": 0.82, "isotope": "33S", "quadrupole_coupling_size_MHz": 10.9, "highest_NQR_line_MHz": 6.02}, "S2": {"Vzz_1e21_V_per_m2": -5.3, "asymmetry": 0.99, "isotope": "33S", "quadrupole_coupling_size_MHz": 8.89, "highest_NQR_line_MHz": 5.13}}}, "structure": {"cell": {"a": 7.016, "c": 18.613}, "sites": [["Y", "4c", 0, 0, 0.1494], ["Bi", "4d", "1/3", "2/3", 0.0175], ["Bi", "4d", "1/3", "2/3", 0.3143], ["S", "6f", 0.2919, 0, 0.25], ["S", "12g", 0.035, 0.3605, 0.9161]], "relaxed_in": "r²SCAN+rVV10", "starting_structure": "a calculated one from the Alexandria database"}, "ground_state": {"method": "r²SCAN+rVV10", "program": "dft", "energy_above_hull_meV_per_atom": 52, "magnetic_order": "none"}, "notes_on_the_results": {"notes": ["By Löwdin's projections, Bi1's p orbital along the axis of Vzz holds 0.69 electrons, and the two across it 0.70 each on average; Bi2's p orbital along the axis of Vzz holds 0.70 electrons, and the two across it 0.69 each on average. These counts move charge from anions to cations, so they compare only between sites with like neighbours, and to about 0.03 electron. In our tests an imbalance of under 0.2 electron followed the gradient poorly.", "Where the asymmetry is near 1, Vzz's sign and axis say little.", "The remaining notes are on the crystal's structure and ground state.", "The ground state's band edges weren't searched for again with spin–orbit coupling, so its gap with that may be too wide."]}, "run_times": {"this_property": ["r²SCAN+rVV10 single point with electric field gradients (30 atoms, 54 k-points, 800 eV cutoff): 40 s on 16 vCPUs (AMD EPYC).", "r²SCAN+rVV10 single point (30 atoms, 54 k-points): 29 s on 16 vCPUs (AMD EPYC).", "Together these used 18 vCPU-minutes."]}}